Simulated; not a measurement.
{"formula": "TiV5C4", "space_group": "C2/m", "property": "orbital make-up of the electronic states", "method": {"name": "r²SCAN, with Löwdin's projections of the states", "program": "our DFT code", "known_error": "In our tests on 61 crystals, our DFT code and VASP agreed within 0.05 eV on a centre and 1 point on a share nine times in ten, but another choice of orbitals often changes a share by 10 to 60% of itself, and typically moves a centre by 0.1 eV, or by 0.3 for an early metal's d and 0.7 for a metal's p."}, "notes": ["Our DFT code projects the states on free atoms' orbitals, made orthogonal by Löwdin's method, and our own script averages over energy, so counts and shares are approximate.", "A shell's centre is the mean energy of the middle 80% of its filled states, over all its element's atoms, and its marks are the means around their 10% and 90% points. Its count includes its share of the bonds, so a formally empty shell has one too.", "Energies are from the Fermi level, and states are counted down to −17 eV. A shell may have gaps between its marks, so its centre is a mean and needn't be a level. Weight in a distant band can pull a mark far out, and the centre too.", "Densities of states are of both spins, and are converged to about 5%, except beside narrow peaks and in dips. Those at the Fermi level are averaged over about 0.1 eV, so beside a steep edge they take in its tail.", "The rest of the states lies in shells that aren't named, such as most elements' outer s, or in no orbital, as between the atoms. Most metals' empty p shells aren't projected on, so their neighbours' counts and shares take in part of that weight."], "caution": "The crystal's structure or ground state is in some doubt; see the notes after the results.", "values": {"filled_shells": {"Ti 3d": {"electrons_per_atom": 2.9, "centre_eV": null, "lower_mark_eV": null, "upper_mark_eV": -1.1}, "V 3d": {"electrons_per_atom": 3.8, "centre_eV": -2.5, "lower_mark_eV": -6.4, "upper_mark_eV": -0.4}, "C 2p": {"electrons_per_atom": 3.3, "centre_eV": -4.29, "lower_mark_eV": -5.9, "upper_mark_eV": -2.6}}, "states_at_the_fermi_level_per_eV_per_atom": 0.52, "mean_states_per_eV_per_atom_in_ranges_from_the_fermi_level": {"−1.5 to 0 eV": 0.55, "−0.3 to 0 eV": 0.55, "0 to 0.3 eV": 0.52, "0 to 1.5 eV": 0.71}, "shares_at_the_fermi_level_percent": {"V 3d": 86, "C 2p": 5, "Ti 3d": 5, "the rest": 3}, "states_at_the_fermi_level_per_eV_per_atom_of_its_element": {"Ti 3d": 0.28, "V 3d": 0.89, "C 2p": 0.069}}, "structure": {"cell": {"a": 12.668, "b": 2.927, "c": 5.9, "beta": 106.3}, "sites": [["Ti", "2a", 0, 0, 0], ["V", "2c", 0, 0, 0.5], ["V", "4i", 0.3275, 0, 0.6727], ["V", "4i", 0.3371, 0, 0.1484], ["C", "4i", 0.1727, 0, 0.0942], ["C", "4i", 0.4925, 0, 0.7345]], "relaxed_in": "r²SCAN", "starting_structure": "a calculated one from the Alexandria database"}, "ground_state": {"method": "r²SCAN", "program": "our DFT code", "energy_above_hull_meV_per_atom": 80, "magnetic_order": "ferromagnetic", "kind_of_order_is_decided_in_this_method": false}, "notes_on_the_results": {"notes": ["Part of Ti 3d lies far down, among the s bands, which pull its lower mark down to −9.2 eV, and can pull its centre too, which comes out at −3.75 eV, so neither is given as a value.", "Within 1.5 eV of the Fermi level the density of states, per eV and atom and averaged over about 0.1 eV, is highest (1.03) at the upper end of that range. Within 1.5 eV of the Fermi level it is lowest (0.43) at −1.20 eV.", "The remaining notes are on the crystal's structure and ground state.", "The magnetic order is undecided, since the lowest states are too close to rank with confidence. DFT often gives a metal weak moments that the real one lacks, so this one's may not be real."]}, "run_times": {"this_property": ["Our DFT code, r²SCAN single point with density of states (10 atoms, 1,008 k-points, 6,348-point k-mesh for the density of states, spin-polarised): 2.1 min on 16 vCPUs (AMD EPYC)."]}}